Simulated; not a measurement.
{"formula": "LiCdRuF6", "space_group": "P-31c", "property": "magnetic ground state among collinear orders", "method": {"name": "r²SCAN", "program": "dft", "known_error": "On insulators without a U in our tests, it told rightly whether a magnet has a net moment or is an antiferromagnet in 124 of 135, missed measured ordered moments by 0.4 μB on average, and gave an order to 9 of 22 that really have none. Its competing phases and elements may have used any of our builds. Put on one zero, their energies agreed within 0.13 meV per atom in nine of ten, but about one magnetic run in fifty ended in another state."}, "notes": ["The moments are spins alone, and a site's is that within a sphere whose radius is about 0.4 of its atom's shortest bond. That holds only a third to three quarters of a 4d or 5d ion's spin.", "This is the lowest state found from seven collinear starts."], "caution": "Some of these results are doubtful; see the notes after them.", "structure": {"cell": {"a": 5.193, "c": 9.572}, "sites": [["Li", "2c", "1/3", "2/3", 0.25], ["Cd", "2b", 0, 0, 0], ["Ru", "2d", "2/3", "1/3", 0.25], ["F", "12i", 0.0021, 0.3506, 0.6367]], "relaxed_in": "r²SCAN", "starting_structure": "a calculated one from the Alexandria database"}, "values": {"magnetic_order": "ferromagnetic", "kind_of_order_is_decided_in_this_method": false, "net_moment_μB_per_formula_unit": 1.0, "magnetisation_T": 0.1, "site_moments_μB": {"Ru": 0.65}}, "ground_state": {"method": "r²SCAN", "program": "dft", "energy_above_hull_meV_per_atom": 30}, "notes_on_the_results": {"notes": ["The lowest orders that were compared lie within 1 meV per magnetic atom of each other, so in this method the crystal would order only below about 10 K, if at all, unless other pairs of spins couple more strongly.", "The magnetic order is undecided, since the lowest states are too close to rank with confidence. One of them has opposed spins and no net moment, and the values are for another.", "Without a U, the gap in r²SCAN of a compound with moments on an open d shell can be several times too narrow.", "The ground state leaves out spin–orbit coupling, which is strong on Ru, and can change or remove the moments, and with them the order and any gap."]}}